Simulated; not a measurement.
{"material": "amorphous Ho₂O₃ on 4H-SiC", "family": "amorphous insulators on GaN and silicon carbide", "design": {"channel": "4H-SiC", "host": "Ho", "guest": null, "share": 0.5, "nitrogen": 0}, "what": "one periodic stack of partly crystallised Ho₂O₃ and 4H-SiC(0001), with two interfaces", "formula": "Ho36C120H24O66Si120", "method": "Quenched from the melt with the learned potential PET-MAD, and partly relaxed in r²SCAN (our DFT code) with the channel's inner planes held. The barriers use this stack's line-up, HSE06 edges for the channel, and dielectric-dependent PBE0 edges for the vibrating glass. The channel is two mirrored halves, whose backs are capped with hydrogen and face each other across a gap.", "check_against_measurements": {"summary": "Barriers for holes were compared with 18 photoemission values from three groups, mostly of simple oxides on GaN. A change of insulator within one group's values was 0.63 eV off, against 1.03 eV for predicting no change, but among the metal oxides alone it was hardly better than predicting no change. Barriers for electrons failed the same check (1.6 eV off, no better than no change), and oxynitrides, the interface's own dipole and the other properties are unchecked.", "properties": {"barrier for holes": {"bar": "missed, with an error in a change of 0.63 eV, where 0.5 was allowed and predicting no change gives 1.03", "least_change_taken_as_resolved": "0.65 eV"}}, "failed": {"barrier for electrons": "an error in a change of 1.63 eV, against a bar of 0.50 and 1.60 for predicting no change"}}, "known_limit": "Against 12 measured cases on GaN and SiC, ten of this method's conduction edges were within about 0.8 eV, as often high as low. MgO's was about 3 eV too low, and that of an oxide of Al and Ti 1.5 eV too high. So a change in the barrier for electrons between insulators was no better than predicting none. Where our DFT code holds a lanthanide's 4f shell in the core, it uses pslibrary's PAW files with an added f projector. That projector was set by agreement with VASP, so a repeat in VASP isn't wholly independent.", "caveats": ["The learned potential treated Ho as Y. DFT has Ho with its 4f shell in the core, so the edges leave out any 4f levels.", "By our own rule, a cell is partly crystallised if its cations' strongest Bragg peak is over half a perfect crystal's. Glassy ones have 0.15 to 0.4 of it, and some lie between.", "The hybrid's gaps of these glasses can miss those of real films by about 2 eV either way. Silica's is 9.9 eV against a measured 8.9 (Afanas'ev and Stesmans, 2000), and MgO's barriers on GaN are 2.3 eV for holes and 0.1 for electrons, against a measured 1.2 and 2.8 (Supardan and colleagues, 2019)."], "caution": "Some of these results are doubtful; see the notes after them.", "quench_ps": 13.8, "partly_crystallised": true, "strongest_bragg_peak_of_the_cations": 0.651, "barriers_ev": {"electrons": 0.043, "holes": 2.064}, "r2scan_gap_at_one_k_point_ev": 1.593, "largest_force_left_ev_angstrom": 0.393, "structure_from_learned_potential": {"lattice_angstrom": [[9.228, 5.328, 0.0], [-9.228, 5.328, 0.0], [0.0, 0.0, 45.105]], "sites_fractional": [["Si", 0.9964, 0.498, 0.6041], ["Si", 0.1594, 0.8293, 0.6077], ["Si", 0.9987, 0.9968, 0.6082], ["Si", 0.165, 0.3378, 0.6086], ["Si", 0.3319, 0.6667, 0.6078], ["Si", 0.3314, 0.1649, 0.6079], ["Si", 0.4959, 0.4985, 0.6072], ["Si", 0.667, 0.8333, 0.6083], ["Si", 0.5019, 0.9993, 0.6087], ["Si", 0.6628, 0.3309, 0.6098], ["Si", 0.8283, 0.6643, 0.6079], ["Si", 0.8322, 0.1634, 0.6076], ["C", 0.1647, 0.6659, 0.5934], ["C", 0.3312, 0.9967, 0.5945], ["C", 0.1653, 0.1681, 0.5946], ["C", 0.3306, 0.5003, 0.5932], ["C", 0.4991, 0.833, 0.5939], ["C", 0.4983, 0.3319, 0.594], ["C", 0.6633, 0.6649, 0.5934], ["C", 0.8336, 0.9987, 0.5935], ["C", 0.666, 0.1664, 0.5942], ["C", 0.8289, 0.4971, 0.5939], ["C", 0.9965, 0.831, 0.5931], ["C", 0.9974, 0.3314, 0.5931], ["Si", 0.1665, 0.6667, 0.5515], ["Si", 0.3331, 0.9994, 0.5523], ["Si", 0.1665, 0.1671, 0.5524], ["Si", 0.333, 0.5, 0.5518], ["Si", 0.5, 0.8334, 0.5522], ["Si", 0.4998, 0.3329, 0.5522], ["Si", 0.666, 0.6666, 0.552], ["Si", 0.8332, 0.9995, 0.552], ["Si", 0.6662, 0.1665, 0.5523], ["Si", 0.8321, 0.4991, 0.5518], ["Si", 0.9993, 0.8332, 0.5518], ["Si", 0.9996, 0.3328, 0.5514], ["C", 0.1667, 0.5, 0.5379], ["C", 0.3333, 0.8333, 0.5379], ["C", 0.1667, 1.0, 0.5379], ["C", 0.3333, 0.3333, 0.5379], ["C", 0.5, 0.6667, 0.5379], ["C", 0.5, 0.1667, 0.5379], ["C", 0.6667, 0.5, 0.5379], ["C", 0.8333, 0.8333, 0.5379], ["C", 0.6667, 1.0, 0.5379], ["C", 0.8333, 0.3333, 0.5379], ["C", 0.0, 0.6667, 0.5379], ["C", 0.0, 0.1667, 0.5379], ["Si", 0.1667, 0.5, 0.4959], ["Si", 0.3333, 0.8333, 0.4959], ["Si", 0.1667, 1.0, 0.4959], ["Si", 0.3333, 0.3333, 0.4959], ["Si", 0.5, 0.6667, 0.4959], ["Si", 0.5, 0.1667, 0.4959], ["Si", 0.6667, 0.5, 0.4959], ["Si", 0.8333, 0.8333, 0.4959], ["Si", 0.6667, 1.0, 0.4959], ["Si", 0.8333, 0.3333, 0.4959], ["Si", 0.0, 0.6667, 0.4959], ["Si", 0.0, 0.1667, 0.4959], ["C", 0.1667, 0.6667, 0.4819], ["C", 0.3333, 0.0, 0.4819], ["C", 0.1667, 0.1667, 0.4819], ["C", 0.3333, 0.5, 0.4819], ["C", 0.5, 0.8333, 0.4819], ["C", 0.5, 0.3333, 0.4819], ["C", 0.6667, 0.6667, 0.4819], ["C", 0.8333, 0.0, 0.4819], ["C", 0.6667, 0.1667, 0.4819], ["C", 0.8333, 0.5, 0.4819], ["C", 0.0, 0.8333, 0.4819], ["C", 0.0, 0.3333, 0.4819], ["Si", 0.1667, 0.6667, 0.4401], ["Si", 0.3333, 0.0, 0.4401], ["Si", 0.1667, 0.1667, 0.4401], ["Si", 0.3333, 0.5, 0.4401], ["Si", 0.5, 0.8333, 0.4401], ["Si", 0.5, 0.3333, 0.4401], ["Si", 0.6667, 0.6667, 0.4401], ["Si", 0.8333, 0.0, 0.4401], ["Si", 0.6667, 0.1667, 0.4401], ["Si", 0.8333, 0.5, 0.4401], ["Si", 0.0, 0.8333, 0.4401], ["Si", 0.0, 0.3333, 0.4401], ["C", 1.0, 0.5, 0.4263], ["C", 0.1667, 0.8333, 0.4263], ["C", 0.0, 0.0, 0.4263], ["C", 0.1667, 0.3333, 0.4263], ["C", 0.3333, 0.6667, 0.4263], ["C", 0.3333, 0.1667, 0.4263], ["C", 0.5, 0.5, 0.4263], ["C", 0.6667, 0.8333, 0.4263], ["C", 0.5, 1.0, 0.4263], ["C", 0.6667, 0.3333, 0.4263], ["C", 0.8333, 0.6667, 0.4263], ["C", 0.8333, 0.1667, 0.4263], ["Si", 1.0, 0.5, 0.3843], ["Si", 0.1667, 0.8333, 0.3843], ["Si", 0.0, 0.0, 0.3843], ["Si", 0.1667, 0.3333, 0.3843], ["Si", 0.3333, 0.6667, 0.3843], ["Si", 0.3333, 0.1667, 0.3843], ["Si", 0.5, 0.5, 0.3843], ["Si", 0.6667, 0.8333, 0.3843], ["Si", 0.5, 1.0, 0.3843], ["Si", 0.6667, 0.3333, 0.3843], ["Si", 0.8333, 0.6667, 0.3843], ["Si", 0.8333, 0.1667, 0.3843], ["C", 0.1667, 0.6667, 0.3703], ["C", 0.3333, 0.0, 0.3703], ["C", 0.1667, 0.1667, 0.3703], ["C", 0.3333, 0.5, 0.3703], ["C", 0.5, 0.8333, 0.3703], ["C", 0.5, 0.3333, 0.3703], ["C", 0.6667, 0.6667, 0.3703], ["C", 0.8333, 0.0, 0.3703], ["C", 0.6667, 0.1667, 0.3703], ["C", 0.8333, 0.5, 0.3703], ["C", 0.0, 0.8333, 0.3703], ["C", 0.0, 0.3333, 0.3703], ["H", 0.1667, 0.6667, 0.3466], ["H", 0.3333, 0.0, 0.3466], ["H", 0.1667, 0.1667, 0.3466], ["H", 0.3333, 0.5, 0.3466], ["H", 0.5, 0.8333, 0.3466], ["H", 0.5, 0.3333, 0.3466], ["H", 0.6667, 0.6667, 0.3466], ["H", 0.8333, 0.0, 0.3466], ["H", 0.6667, 0.1667, 0.3466], ["H", 0.8333, 0.5, 0.3466], ["H", 0.0, 0.8333, 0.3466], ["H", 0.0, 0.3333, 0.3466], ["Si", 0.0028, 0.5035, 0.0004], ["Si", 0.1699, 0.8379, 0.0003], ["Si", 0.0002, 0.0027, 0.0013], ["Si", 0.1696, 0.3419, 0.9998], ["Si", 0.3374, 0.6719, 0.9991], ["Si", 0.3291, 0.168, 0.9996], ["Si", 0.5024, 0.5022, 0.9964], ["Si", 0.6701, 0.8375, 0.9996], ["Si", 0.504, 0.0023, 0.0004], ["Si", 0.6684, 0.3308, 0.9992], ["Si", 0.8327, 0.6668, 0.9995], ["Si", 0.842, 0.1697, 0.0002], ["C", 0.17, 0.6707, 0.0136], ["C", 0.336, 0.0039, 0.0137], ["C", 0.1662, 0.1717, 0.0141], ["C", 0.3385, 0.505, 0.0127], ["C", 0.5021, 0.8355, 0.0139], ["C", 0.5012, 0.3346, 0.0121], ["C", 0.6669, 0.6672, 0.0128], ["C", 0.8348, 0.0012, 0.0148], ["C", 0.6712, 0.168, 0.0137], ["C", 0.8332, 0.5003, 0.0133], ["C", 0.0007, 0.8339, 0.0137], ["C", 0.0038, 0.3385, 0.0145], ["Si", 0.1676, 0.6674, 0.0557], ["Si", 0.3339, 0.0008, 0.0557], ["Si", 0.1666, 0.1679, 0.0559], ["Si", 0.3348, 0.5011, 0.0551], ["Si", 0.5002, 0.8334, 0.0557], ["Si", 0.5003, 0.334, 0.0549], ["Si", 0.6662, 0.6663, 0.0551], ["Si", 0.8333, 0.0, 0.0561], ["Si", 0.6675, 0.1669, 0.0556], ["Si", 0.8329, 0.4998, 0.0556], ["Si", 0.9998, 0.833, 0.0558], ["Si", 0.0007, 0.3342, 0.056], ["C", 0.1667, 0.5, 0.0697], ["C", 0.3333, 0.8333, 0.0697], ["C", 0.1667, 1.0, 0.0697], ["C", 0.3333, 0.3333, 0.0697], ["C", 0.5, 0.6667, 0.0697], ["C", 0.5, 0.1667, 0.0697], ["C", 0.6667, 0.5, 0.0697], ["C", 0.8333, 0.8333, 0.0697], ["C", 0.6667, 1.0, 0.0697], ["C", 0.8333, 0.3333, 0.0697], ["C", 0.0, 0.6667, 0.0697], ["C", 0.0, 0.1667, 0.0697], ["Si", 0.1667, 0.5, 0.1116], ["Si", 0.3333, 0.8333, 0.1116], ["Si", 0.1667, 1.0, 0.1116], ["Si", 0.3333, 0.3333, 0.1116], ["Si", 0.5, 0.6667, 0.1116], ["Si", 0.5, 0.1667, 0.1116], ["Si", 0.6667, 0.5, 0.1116], ["Si", 0.8333, 0.8333, 0.1116], ["Si", 0.6667, 1.0, 0.1116], ["Si", 0.8333, 0.3333, 0.1116], ["Si", 0.0, 0.6667, 0.1116], ["Si", 0.0, 0.1667, 0.1116], ["C", 0.1667, 0.6667, 0.1256], ["C", 0.3333, 0.0, 0.1256], ["C", 0.1667, 0.1667, 0.1256], ["C", 0.3333, 0.5, 0.1256], ["C", 0.5, 0.8333, 0.1256], ["C", 0.5, 0.3333, 0.1256], ["C", 0.6667, 0.6667, 0.1256], ["C", 0.8333, 0.0, 0.1256], ["C", 0.6667, 0.1667, 0.1256], ["C", 0.8333, 0.5, 0.1256], ["C", 0.0, 0.8333, 0.1256], ["C", 0.0, 0.3333, 0.1256], ["Si", 0.1667, 0.6667, 0.1675], ["Si", 0.3333, 0.0, 0.1675], ["Si", 0.1667, 0.1667, 0.1675], ["Si", 0.3333, 0.5, 0.1675], ["Si", 0.5, 0.8333, 0.1675], ["Si", 0.5, 0.3333, 0.1675], ["Si", 0.6667, 0.6667, 0.1675], ["Si", 0.8333, 0.0, 0.1675], ["Si", 0.6667, 0.1667, 0.1675], ["Si", 0.8333, 0.5, 0.1675], ["Si", 0.0, 0.8333, 0.1675], ["Si", 0.0, 0.3333, 0.1675], ["C", 1.0, 0.5, 0.1813], ["C", 0.1667, 0.8333, 0.1813], ["C", 0.0, 0.0, 0.1813], ["C", 0.1667, 0.3333, 0.1813], ["C", 0.3333, 0.6667, 0.1813], ["C", 0.3333, 0.1667, 0.1813], ["C", 0.5, 0.5, 0.1813], ["C", 0.6667, 0.8333, 0.1813], ["C", 0.5, 1.0, 0.1813], ["C", 0.6667, 0.3333, 0.1813], ["C", 0.8333, 0.6667, 0.1813], ["C", 0.8333, 0.1667, 0.1813], ["Si", 1.0, 0.5, 0.2233], ["Si", 0.1667, 0.8333, 0.2233], ["Si", 0.0, 0.0, 0.2233], ["Si", 0.1667, 0.3333, 0.2233], ["Si", 0.3333, 0.6667, 0.2233], ["Si", 0.3333, 0.1667, 0.2233], ["Si", 0.5, 0.5, 0.2233], ["Si", 0.6667, 0.8333, 0.2233], ["Si", 0.5, 1.0, 0.2233], ["Si", 0.6667, 0.3333, 0.2233], ["Si", 0.8333, 0.6667, 0.2233], ["Si", 0.8333, 0.1667, 0.2233], ["C", 0.1667, 0.6667, 0.2373], ["C", 0.3333, 0.0, 0.2373], ["C", 0.1667, 0.1667, 0.2373], ["C", 0.3333, 0.5, 0.2373], ["C", 0.5, 0.8333, 0.2373], ["C", 0.5, 0.3333, 0.2373], ["C", 0.6667, 0.6667, 0.2373], ["C", 0.8333, 0.0, 0.2373], ["C", 0.6667, 0.1667, 0.2373], ["C", 0.8333, 0.5, 0.2373], ["C", 0.0, 0.8333, 0.2373], ["C", 0.0, 0.3333, 0.2373], ["H", 0.1667, 0.6667, 0.261], ["H", 0.3333, 0.0, 0.261], ["H", 0.1667, 0.1667, 0.261], ["H", 0.3333, 0.5, 0.261], ["H", 0.5, 0.8333, 0.261], ["H", 0.5, 0.3333, 0.261], ["H", 0.6667, 0.6667, 0.261], ["H", 0.8333, 0.0, 0.261], ["H", 0.6667, 0.1667, 0.261], ["H", 0.8333, 0.5, 0.261], ["H", 0.0, 0.8333, 0.261], ["H", 0.0, 0.3333, 0.261], ["O", 0.9791, 0.1708, 0.7516], ["O", 0.8785, 0.3348, 0.911], ["Ho", 0.9424, 0.1131, 0.8016], ["Ho", 0.4518, 0.3342, 0.6791], ["O", 0.3484, 0.5854, 0.805], ["Ho", 0.1902, 0.1954, 0.8642], ["O", 0.5042, 0.5031, 0.9596], ["O", 0.2967, 0.2116, 0.9048], ["O", 0.4702, 0.1278, 0.8094], ["O", 0.6846, 0.9405, 0.905], ["O", 0.1334, 0.3419, 0.8958], ["Ho", 0.1421, 0.0885, 0.735], ["O", 0.7003, 0.0611, 0.7788], ["O", 0.8397, 0.1623, 0.6434], ["Ho", 0.127, 0.5331, 0.6759], ["O", 0.862, 0.1709, 0.9648], ["O", 0.6658, 0.8326, 0.6438], ["O", 0.3336, 0.1598, 0.6441], ["O", 0.8245, 0.6591, 0.6431], ["O", 0.2293, 0.237, 0.698], ["Ho", 0.5129, 0.0665, 0.7468], ["Ho", 0.5468, 0.7008, 0.9294], ["O", 0.0065, 0.5091, 0.9643], ["Ho", 0.3692, 0.6076, 0.748], ["Ho", 0.9977, 0.8397, 0.9362], ["O", 0.3962, 0.4209, 0.8524], ["O", 0.5926, 0.6793, 0.88], ["O", 0.4037, 0.8264, 0.7616], ["Ho", 0.8556, 0.7431, 0.7999], ["O", 0.24, 0.9865, 0.8541], ["Ho", 0.8379, 0.4918, 0.9325], ["O", 0.3086, 0.1658, 0.9636], ["O", 0.4818, 0.4939, 0.6432], ["O", 0.5076, 0.0012, 0.9639], ["O", 0.6566, 0.3266, 0.6458], ["Ho", 0.1087, 0.7475, 0.7406], ["Ho", 0.6505, 0.5197, 0.7454], ["O", 0.0243, 0.6364, 0.6983], ["O", 0.883, 0.6612, 0.7559], ["O", 0.4825, 0.0728, 0.9081], ["Ho", 0.3251, 0.9848, 0.6716], ["O", 0.6559, 0.4471, 0.9043], ["Ho", 0.4835, 0.0559, 0.858], ["Ho", 0.9393, 0.3265, 0.8655], ["O", 0.7076, 0.2515, 0.8514], ["O", 0.0831, 0.7519, 0.8086], ["Ho", 0.511, 0.6723, 0.6723], ["Ho", 0.1226, 0.1798, 0.9333], ["Ho", 0.3393, 0.8639, 0.9326], ["Ho", 0.0769, 0.7548, 0.8618], ["Ho", 0.8031, 0.9039, 0.87], ["O", 0.0032, 0.9562, 0.7801], ["Ho", 0.9602, 0.7969, 0.677], ["Ho", 0.7032, 0.1121, 0.9316], ["Ho", 0.398, 0.3998, 0.8036], ["O", 0.6485, 0.4854, 0.8082], ["Ho", 0.5542, 0.8457, 0.7995], ["O", 0.1233, 0.5462, 0.7546], ["Ho", 0.7741, 0.9542, 0.7392], ["O", 0.2835, 0.0161, 0.7569], ["O", 0.6294, 0.7341, 0.7609], ["O", 0.0546, 0.6943, 0.9102], ["O", 0.9381, 0.3477, 0.8022], ["O", 0.4151, 0.4238, 0.7565], ["O", 0.9421, 0.316, 0.6959], ["O", 0.1531, 0.3506, 0.6443], ["O", 0.5108, 0.006, 0.6451], ["O", 0.6716, 0.8425, 0.9638], ["Ho", 0.9214, 0.3375, 0.7448], ["O", 0.4938, 0.164, 0.6994], ["O", 0.8349, 0.6639, 0.9626], ["O", 0.1482, 0.8206, 0.6439], ["O", 0.4583, 0.8485, 0.8433], ["O", 0.1605, 0.9197, 0.7056], ["O", 0.0026, 0.0019, 0.9651], ["O", 0.3251, 0.6199, 0.7021], ["O", 0.002, 0.9908, 0.6442], ["O", 0.0019, 0.9767, 0.8995], ["O", 0.3389, 0.6798, 0.9621], ["O", 0.3438, 0.6836, 0.9065], ["Ho", 0.1471, 0.499, 0.9298], ["Ho", 0.2269, 0.0032, 0.8031], ["O", 0.6958, 0.317, 0.7533], ["O", 0.9281, 0.9629, 0.7059], ["O", 0.1966, 0.1957, 0.8126], ["Ho", 0.0202, 0.1649, 0.6745], ["Ho", 0.4799, 0.2749, 0.9308], ["Ho", 0.3682, 0.6212, 0.8613], ["O", 0.6537, 0.027, 0.7137], ["O", 0.9565, 0.1386, 0.8513], ["O", 0.6709, 0.3215, 0.9622], ["O", 0.3257, 0.6645, 0.6438], ["Ho", 0.1278, 0.5682, 0.8039], ["O", 0.7664, 0.8845, 0.8191], ["O", 0.1717, 0.3581, 0.9632], ["O", 0.5885, 0.5498, 0.7015], ["Ho", 0.6968, 0.2933, 0.8039], ["Ho", 0.6381, 0.5193, 0.8617], ["Ho", 0.697, 0.1815, 0.6762], ["O", 0.1183, 0.562, 0.8535], ["O", 0.1747, 0.8481, 0.9635], ["O", 0.86, 0.7159, 0.8526]]}, "structure_after_r2scan": {"lattice_angstrom": [[9.228, 5.328, 0.0], [-9.228, 5.328, 0.0], [0.0, 0.0, 45.105]], "sites_fractional": [["Si", 0.996, 0.4974, 0.5991], ["Si", 0.1606, 0.8311, 0.608], ["Si", 0.9992, 0.9969, 0.6086], ["Si", 0.1664, 0.3372, 0.609], ["Si", 0.3333, 0.6653, 0.6083], ["Si", 0.3321, 0.1651, 0.6083], ["Si", 0.4966, 0.4972, 0.6075], ["Si", 0.6668, 0.8324, 0.6087], ["Si", 0.5024, 0.9988, 0.6092], ["Si", 0.6625, 0.3292, 0.6101], ["Si", 0.8295, 0.6653, 0.6084], ["Si", 0.8315, 0.1617, 0.6081], ["C", 0.1653, 0.6657, 0.5941], ["C", 0.3321, 0.997, 0.5948], ["C", 0.1657, 0.1679, 0.5951], ["C", 0.3314, 0.4995, 0.5936], ["C", 0.4989, 0.8323, 0.5944], ["C", 0.499, 0.3313, 0.5943], ["C", 0.6639, 0.6643, 0.5939], ["C", 0.8336, 0.998, 0.594], ["C", 0.6666, 0.1658, 0.5946], ["C", 0.8284, 0.4968, 0.5942], ["C", 0.9972, 0.8311, 0.5935], ["C", 0.9977, 0.3307, 0.5935], ["Si", 0.1672, 0.6672, 0.5511], ["Si", 0.3332, 0.9997, 0.5525], ["Si", 0.1669, 0.1672, 0.5526], ["Si", 0.3335, 0.4998, 0.552], ["Si", 0.5002, 0.8331, 0.5524], ["Si", 0.4997, 0.3325, 0.5523], ["Si", 0.6662, 0.6668, 0.5522], ["Si", 0.8329, 0.9989, 0.5523], ["Si", 0.666, 0.166, 0.5525], ["Si", 0.8314, 0.4991, 0.5513], ["Si", 0.9993, 0.8336, 0.552], ["Si", 0.9995, 0.3321, 0.551], ["C", 0.1667, 0.5, 0.5379], ["C", 0.3333, 0.8333, 0.5379], ["C", 0.1667, 1.0, 0.5379], ["C", 0.3333, 0.3333, 0.5379], ["C", 0.5, 0.6667, 0.5379], ["C", 0.5, 0.1667, 0.5379], ["C", 0.6667, 0.5, 0.5379], ["C", 0.8333, 0.8333, 0.5379], ["C", 0.6667, 1.0, 0.5379], ["C", 0.8333, 0.3333, 0.5379], ["C", 0.0, 0.6667, 0.5379], ["C", 0.0, 0.1667, 0.5379], ["Si", 0.1667, 0.5, 0.4959], ["Si", 0.3333, 0.8333, 0.4959], ["Si", 0.1667, 1.0, 0.4959], ["Si", 0.3333, 0.3333, 0.4959], ["Si", 0.5, 0.6667, 0.4959], ["Si", 0.5, 0.1667, 0.4959], ["Si", 0.6667, 0.5, 0.4959], ["Si", 0.8333, 0.8333, 0.4959], ["Si", 0.6667, 1.0, 0.4959], ["Si", 0.8333, 0.3333, 0.4959], ["Si", 0.0, 0.6667, 0.4959], ["Si", 0.0, 0.1667, 0.4959], ["C", 0.1667, 0.6667, 0.4819], ["C", 0.3333, 0.0, 0.4819], ["C", 0.1667, 0.1667, 0.4819], ["C", 0.3333, 0.5, 0.4819], ["C", 0.5, 0.8333, 0.4819], ["C", 0.5, 0.3333, 0.4819], ["C", 0.6667, 0.6667, 0.4819], ["C", 0.8333, 0.0, 0.4819], ["C", 0.6667, 0.1667, 0.4819], ["C", 0.8333, 0.5, 0.4819], ["C", 0.0, 0.8333, 0.4819], ["C", 0.0, 0.3333, 0.4819], ["Si", 0.1667, 0.6667, 0.4401], ["Si", 0.3333, 0.0, 0.4401], ["Si", 0.1667, 0.1667, 0.4401], ["Si", 0.3333, 0.5, 0.4401], ["Si", 0.5, 0.8333, 0.4401], ["Si", 0.5, 0.3333, 0.4401], ["Si", 0.6667, 0.6667, 0.4401], ["Si", 0.8333, 0.0, 0.4401], ["Si", 0.6667, 0.1667, 0.4401], ["Si", 0.8333, 0.5, 0.4401], ["Si", 0.0, 0.8333, 0.4401], ["Si", 0.0, 0.3333, 0.4401], ["C", 1.0, 0.5, 0.4263], ["C", 0.1667, 0.8333, 0.4263], ["C", 0.0, 0.0, 0.4263], ["C", 0.1667, 0.3333, 0.4263], ["C", 0.3333, 0.6667, 0.4263], ["C", 0.3333, 0.1667, 0.4263], ["C", 0.5, 0.5, 0.4263], ["C", 0.6667, 0.8333, 0.4263], ["C", 0.5, 1.0, 0.4263], ["C", 0.6667, 0.3333, 0.4263], ["C", 0.8333, 0.6667, 0.4263], ["C", 0.8333, 0.1667, 0.4263], ["Si", 1.0, 0.5, 0.3843], ["Si", 0.1667, 0.8333, 0.3843], ["Si", 0.0, 0.0, 0.3843], ["Si", 0.1667, 0.3333, 0.3843], ["Si", 0.3333, 0.6667, 0.3843], ["Si", 0.3333, 0.1667, 0.3843], ["Si", 0.5, 0.5, 0.3843], ["Si", 0.6667, 0.8333, 0.3843], ["Si", 0.5, 1.0, 0.3843], ["Si", 0.6667, 0.3333, 0.3843], ["Si", 0.8333, 0.6667, 0.3843], ["Si", 0.8333, 0.1667, 0.3843], ["C", 0.1667, 0.6667, 0.3703], ["C", 0.3333, 0.0, 0.3703], ["C", 0.1667, 0.1667, 0.3703], ["C", 0.3333, 0.5, 0.3703], ["C", 0.5, 0.8333, 0.3703], ["C", 0.5, 0.3333, 0.3703], ["C", 0.6667, 0.6667, 0.3703], ["C", 0.8333, 0.0, 0.3703], ["C", 0.6667, 0.1667, 0.3703], ["C", 0.8333, 0.5, 0.3703], ["C", 0.0, 0.8333, 0.3703], ["C", 0.0, 0.3333, 0.3703], ["H", 0.1667, 0.6667, 0.3466], ["H", 0.3333, 0.0, 0.3466], ["H", 0.1667, 0.1667, 0.3466], ["H", 0.3333, 0.5, 0.3466], ["H", 0.5, 0.8333, 0.3466], ["H", 0.5, 0.3333, 0.3466], ["H", 0.6667, 0.6667, 0.3466], ["H", 0.8333, 0.0, 0.3466], ["H", 0.6667, 0.1667, 0.3466], ["H", 0.8333, 0.5, 0.3466], ["H", 0.0, 0.8333, 0.3466], ["H", 0.0, 0.3333, 0.3466], ["Si", 0.0015, 0.5018, 0.0005], ["Si", 0.1695, 0.8362, 0.0005], ["Si", 0.0, 0.0006, 0.0012], ["Si", 0.1673, 0.3394, 0.9995], ["Si", 0.3353, 0.6685, 0.9996], ["Si", 0.3287, 0.1664, 0.9996], ["Si", 0.5001, 0.4966, 0.9981], ["Si", 0.6674, 0.8349, 0.9984], ["Si", 0.503, 0.0006, 0.0001], ["Si", 0.6676, 0.3285, 0.9993], ["Si", 0.8323, 0.6665, 0.9997], ["Si", 0.8399, 0.1667, 0.0], ["C", 0.1688, 0.6687, 0.0137], ["C", 0.3354, 0.0025, 0.0136], ["C", 0.1656, 0.1702, 0.0139], ["C", 0.3363, 0.5018, 0.013], ["C", 0.5013, 0.8337, 0.0136], ["C", 0.5007, 0.3313, 0.0126], ["C", 0.6657, 0.6662, 0.0126], ["C", 0.833, 0.9979, 0.0142], ["C", 0.6702, 0.1659, 0.0136], ["C", 0.832, 0.4992, 0.0132], ["C", 0.0005, 0.8326, 0.0138], ["C", 0.0018, 0.3361, 0.0143], ["Si", 0.1673, 0.6671, 0.0557], ["Si", 0.3338, 0.0005, 0.0556], ["Si", 0.1664, 0.1677, 0.0557], ["Si", 0.334, 0.5004, 0.0553], ["Si", 0.5003, 0.8332, 0.0555], ["Si", 0.5002, 0.333, 0.0552], ["Si", 0.6662, 0.6665, 0.0551], ["Si", 0.8327, 0.9992, 0.0558], ["Si", 0.6673, 0.1665, 0.0556], ["Si", 0.8326, 0.4995, 0.0555], ["Si", 0.9998, 0.8328, 0.0558], ["Si", 0.0004, 0.3337, 0.0558], ["C", 0.1667, 0.5, 0.0697], ["C", 0.3333, 0.8333, 0.0697], ["C", 0.1667, 1.0, 0.0697], ["C", 0.3333, 0.3333, 0.0697], ["C", 0.5, 0.6667, 0.0697], ["C", 0.5, 0.1667, 0.0697], ["C", 0.6667, 0.5, 0.0697], ["C", 0.8333, 0.8333, 0.0697], ["C", 0.6667, 1.0, 0.0697], ["C", 0.8333, 0.3333, 0.0697], ["C", 0.0, 0.6667, 0.0697], ["C", 0.0, 0.1667, 0.0697], ["Si", 0.1667, 0.5, 0.1116], ["Si", 0.3333, 0.8333, 0.1116], ["Si", 0.1667, 1.0, 0.1116], ["Si", 0.3333, 0.3333, 0.1116], ["Si", 0.5, 0.6667, 0.1116], ["Si", 0.5, 0.1667, 0.1116], ["Si", 0.6667, 0.5, 0.1116], ["Si", 0.8333, 0.8333, 0.1116], ["Si", 0.6667, 1.0, 0.1116], ["Si", 0.8333, 0.3333, 0.1116], ["Si", 0.0, 0.6667, 0.1116], ["Si", 0.0, 0.1667, 0.1116], ["C", 0.1667, 0.6667, 0.1256], ["C", 0.3333, 0.0, 0.1256], ["C", 0.1667, 0.1667, 0.1256], ["C", 0.3333, 0.5, 0.1256], ["C", 0.5, 0.8333, 0.1256], ["C", 0.5, 0.3333, 0.1256], ["C", 0.6667, 0.6667, 0.1256], ["C", 0.8333, 0.0, 0.1256], ["C", 0.6667, 0.1667, 0.1256], ["C", 0.8333, 0.5, 0.1256], ["C", 0.0, 0.8333, 0.1256], ["C", 0.0, 0.3333, 0.1256], ["Si", 0.1667, 0.6667, 0.1675], ["Si", 0.3333, 0.0, 0.1675], ["Si", 0.1667, 0.1667, 0.1675], ["Si", 0.3333, 0.5, 0.1675], ["Si", 0.5, 0.8333, 0.1675], ["Si", 0.5, 0.3333, 0.1675], ["Si", 0.6667, 0.6667, 0.1675], ["Si", 0.8333, 0.0, 0.1675], ["Si", 0.6667, 0.1667, 0.1675], ["Si", 0.8333, 0.5, 0.1675], ["Si", 0.0, 0.8333, 0.1675], ["Si", 0.0, 0.3333, 0.1675], ["C", 1.0, 0.5, 0.1813], ["C", 0.1667, 0.8333, 0.1813], ["C", 0.0, 0.0, 0.1813], ["C", 0.1667, 0.3333, 0.1813], ["C", 0.3333, 0.6667, 0.1813], ["C", 0.3333, 0.1667, 0.1813], ["C", 0.5, 0.5, 0.1813], ["C", 0.6667, 0.8333, 0.1813], ["C", 0.5, 1.0, 0.1813], ["C", 0.6667, 0.3333, 0.1813], ["C", 0.8333, 0.6667, 0.1813], ["C", 0.8333, 0.1667, 0.1813], ["Si", 1.0, 0.5, 0.2233], ["Si", 0.1667, 0.8333, 0.2233], ["Si", 0.0, 0.0, 0.2233], ["Si", 0.1667, 0.3333, 0.2233], ["Si", 0.3333, 0.6667, 0.2233], ["Si", 0.3333, 0.1667, 0.2233], ["Si", 0.5, 0.5, 0.2233], ["Si", 0.6667, 0.8333, 0.2233], ["Si", 0.5, 1.0, 0.2233], ["Si", 0.6667, 0.3333, 0.2233], ["Si", 0.8333, 0.6667, 0.2233], ["Si", 0.8333, 0.1667, 0.2233], ["C", 0.1667, 0.6667, 0.2373], ["C", 0.3333, 0.0, 0.2373], ["C", 0.1667, 0.1667, 0.2373], ["C", 0.3333, 0.5, 0.2373], ["C", 0.5, 0.8333, 0.2373], ["C", 0.5, 0.3333, 0.2373], ["C", 0.6667, 0.6667, 0.2373], ["C", 0.8333, 0.0, 0.2373], ["C", 0.6667, 0.1667, 0.2373], ["C", 0.8333, 0.5, 0.2373], ["C", 0.0, 0.8333, 0.2373], ["C", 0.0, 0.3333, 0.2373], ["H", 0.1667, 0.6667, 0.261], ["H", 0.3333, 0.0, 0.261], ["H", 0.1667, 0.1667, 0.261], ["H", 0.3333, 0.5, 0.261], ["H", 0.5, 0.8333, 0.261], ["H", 0.5, 0.3333, 0.261], ["H", 0.6667, 0.6667, 0.261], ["H", 0.8333, 0.0, 0.261], ["H", 0.6667, 0.1667, 0.261], ["H", 0.8333, 0.5, 0.261], ["H", 0.0, 0.8333, 0.261], ["H", 0.0, 0.3333, 0.261], ["O", 0.989, 0.1646, 0.751], ["O", 0.884, 0.3448, 0.9133], ["Ho", 0.944, 0.1037, 0.8001], ["Ho", 0.457, 0.3331, 0.6795], ["O", 0.3556, 0.5886, 0.8046], ["Ho", 0.2086, 0.2234, 0.864], ["O", 0.4986, 0.4877, 0.9614], ["O", 0.2959, 0.2043, 0.9043], ["O", 0.4972, 0.1074, 0.8068], ["O", 0.7423, 0.0575, 0.8878], ["O", 0.1233, 0.3276, 0.8971], ["Ho", 0.1473, 0.0802, 0.735], ["O", 0.7245, 0.0519, 0.7779], ["O", 0.8432, 0.1638, 0.644], ["Ho", 0.1366, 0.5303, 0.6777], ["O", 0.856, 0.1638, 0.9645], ["O", 0.6648, 0.8307, 0.6444], ["O", 0.3366, 0.1611, 0.6447], ["O", 0.8283, 0.6577, 0.6437], ["O", 0.2349, 0.2319, 0.6985], ["Ho", 0.5224, 0.069, 0.748], ["Ho", 0.5282, 0.6624, 0.9333], ["O", 0.0035, 0.5082, 0.9644], ["Ho", 0.3748, 0.608, 0.7487], ["Ho", 0.9996, 0.8369, 0.9362], ["O", 0.4128, 0.4453, 0.8545], ["O", 0.6178, 0.7013, 0.8858], ["O", 0.4266, 0.8303, 0.7606], ["Ho", 0.8759, 0.7467, 0.801], ["O", 0.2687, 0.9652, 0.8542], ["Ho", 0.8334, 0.4943, 0.9337], ["O", 0.3105, 0.1663, 0.9635], ["O", 0.4817, 0.4899, 0.6437], ["O", 0.5071, 0.9996, 0.9636], ["O", 0.659, 0.3262, 0.6463], ["Ho", 0.1128, 0.7431, 0.7402], ["Ho", 0.6585, 0.5318, 0.7453], ["O", 0.034, 0.6372, 0.698], ["O", 0.8933, 0.6665, 0.7564], ["O", 0.4847, 0.0648, 0.9087], ["Ho", 0.3299, 0.9895, 0.6717], ["O", 0.6481, 0.4461, 0.906], ["Ho", 0.5127, 0.0527, 0.859], ["Ho", 0.9126, 0.2825, 0.8694], ["O", 0.7123, 0.2718, 0.8519], ["O", 0.0909, 0.7445, 0.8094], ["Ho", 0.5117, 0.6661, 0.6717], ["Ho", 0.1239, 0.1752, 0.9335], ["Ho", 0.3374, 0.8538, 0.9335], ["Ho", 0.0907, 0.7471, 0.8618], ["Ho", 0.8156, 0.9148, 0.869], ["O", 0.0271, 0.9625, 0.7837], ["Ho", 0.9695, 0.7995, 0.6764], ["Ho", 0.7068, 0.1235, 0.931], ["Ho", 0.4178, 0.4157, 0.8048], ["O", 0.657, 0.4897, 0.8101], ["Ho", 0.5693, 0.8453, 0.7985], ["O", 0.131, 0.5447, 0.755], ["Ho", 0.7777, 0.9531, 0.7378], ["O", 0.2906, 0.008, 0.7572], ["O", 0.641, 0.7333, 0.7608], ["O", 0.0605, 0.6912, 0.9111], ["O", 0.9402, 0.3439, 0.8005], ["O", 0.4286, 0.4322, 0.7578], ["O", 0.9507, 0.316, 0.6967], ["O", 0.151, 0.3498, 0.6448], ["O", 0.5129, 0.007, 0.6457], ["O", 0.661, 0.8323, 0.9618], ["Ho", 0.9273, 0.3309, 0.7458], ["O", 0.4989, 0.1648, 0.6998], ["O", 0.8344, 0.6663, 0.9626], ["O", 0.1526, 0.8239, 0.6443], ["O", 0.4933, 0.8512, 0.8439], ["O", 0.1659, 0.9179, 0.7059], ["O", 0.004, 0.9979, 0.9651], ["O", 0.3301, 0.6135, 0.7028], ["O", 0.0046, 0.9918, 0.6448], ["O", 0.9909, 0.9757, 0.9022], ["O", 0.3368, 0.6731, 0.9625], ["O", 0.3471, 0.6758, 0.9075], ["Ho", 0.1352, 0.4918, 0.929], ["Ho", 0.2505, 0.0038, 0.8046], ["O", 0.7055, 0.3142, 0.7544], ["O", 0.9361, 0.9606, 0.7061], ["O", 0.2436, 0.2036, 0.8153], ["Ho", 0.0245, 0.1642, 0.6753], ["Ho", 0.4765, 0.2564, 0.93], ["Ho", 0.3791, 0.6348, 0.8617], ["O", 0.6644, 0.0355, 0.7142], ["O", 0.9811, 0.1405, 0.8482], ["O", 0.6707, 0.3178, 0.962], ["O", 0.3247, 0.6602, 0.6444], ["Ho", 0.1306, 0.5597, 0.8047], ["O", 0.779, 0.8808, 0.8191], ["O", 0.1677, 0.3553, 0.9627], ["O", 0.5922, 0.5501, 0.7016], ["Ho", 0.7063, 0.3043, 0.8043], ["Ho", 0.6527, 0.535, 0.8641], ["Ho", 0.7004, 0.1818, 0.6762], ["O", 0.1388, 0.5657, 0.8539], ["O", 0.1756, 0.8457, 0.9637], ["O", 0.8748, 0.7173, 0.8535]]}, "definitions": "The barrier for holes is the channel's valence edge less the insulator's, and that for electrons is the insulator's conduction edge less the channel's. By our own rule, the glass's valence edge passes over one filled level for every 20 anions, which in oxides usually puts it 0.2 to 0.7 eV under the highest, and with nitrogen can put it further. Its conduction edge passes over up to as many empty levels that are spread over fewer than ten atoms.", "notes_on_the_results": {"caveats": ["Half or more of this design's stacks partly crystallised, so its mean barriers aren't those of a wholly amorphous insulator."]}, "run_times": ["r²SCAN and HSE06 on the channel's crystal in our DFT code (8 atoms): 8 s on 16 vCPUs (Intel Xeon).", "melt, quench and vibrations of the glass with PET-MAD, 6 runs (95 atoms): 888 to 1,069 s each on 4 vCPUs (Intel Xeon).", "r²SCAN relaxation of the glass in our DFT code, 6 runs (95 atoms): 86 to 418 s each on 16 vCPUs (AMD EPYC).", "levels of the glass in our DFT code, once with HSE06 and twice with dielectric-dependent PBE0, 6 runs (95 atoms): 182 to 625 s each on 16 vCPUs (AMD EPYC, Intel Xeon).", "melt and quench of the insulator on the channel with PET-MAD, 10 runs (270 atoms): 905 to 1,355 s each on 16 vCPUs (AMD EPYC, Intel Xeon).", "r²SCAN relaxation of the stack in our DFT code, 10 runs (366 atoms): 257 to 642 s each on 16 vCPUs (AMD EPYC, Intel Xeon)."]}